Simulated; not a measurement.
{"property": "XPS core-level shifts at a defect", "host": "monoclinic ZrO₂", "formula": "ZrO2", "space_group": "P2_1/c", "defect": "a vacancy of O next to a vacancy of O", "symbol": "v_O–v_O(0)", "charge": 0, "series": ["Core-level shifts of the host's atoms around native defects in monoclinic ZrO₂"], "method": "Every value is calculated by DFT, and not measured, in the plane-wave PAW program VASP 6.6.1. The cell has 144 sites, on a lattice from r²SCAN in our DFT code, with one mean-value k-point, a cutoff of 410 eV and the PAW files O and Zr_sv. The start is the lowest state of this charge in an earlier search of many sites, shapes and spins, in r²SCAN and HSE06. Its relaxation is in the meta-GGA r²SCAN, as a closed shell. That state's bonds, charges and core levels are used to choose at most three atoms, within 5.5 Å of the defect. On that structure, r²SCAN, the screened hybrid HSE06 and the GGA PBEsol give each one's binding energy as the difference of two total energies (ΔSCF), without and with a whole core hole. Its electron leaves the cell, the valence electrons relax, and the atoms and the other core electrons are held. The hole has no spin, and there is no spin–orbit coupling. Such an energy holds a constant of the PAW file, so only its shift is given, from a reference in the same supercell. Our own code aligns each cell with the perfect one by its far atoms' core levels, and takes out the potential of a charged defect's images, as Kumagai and Oba's point charges (Phys. Rev. B 89, 195205) in the crystal's calculated static permittivity. Bader charges are from critic2, with the smooth valence density summed in the whole density's basins, so they can differ from all-electron ones. The warm-ups start from neutral atoms' density, which in a charged cell draws a harmless warning from VASP's mixer (BRMIX).", "definitions": "A positive shift is to a higher binding energy. It's that between two peaks of one sample, with one Fermi level, in the limit of few defects. A defect that moves the Fermi level also moves all the peaks together, which isn't counted. A charged defect's own potential is counted, with no screening by free carriers or by a nearby defect of the other sign. The initial-state part is from the Kohn–Sham core level in the ground state, and the screening part is the rest, which is negative where the electrons screen the hole better than at the reference. The final state is the one that an SCF with a closed shell reached, and there are no satellites, widths or intensities. Few atoms lie beside a dilute defect, so a shift doesn't show that its peak could be seen. A small v is a vacancy.", "lab_check": "This method missed its lab check, whose mark was a mean miss of 25%. On 36 shifts of a host's atom with one or two known bonds changed, r²SCAN's mean miss was 0.63 eV, or 56% of the measured shifts' mean size (59% in HSE06 and 52% in PBEsol). Of the 34 that were measured at 0.3 eV or more, it gave 33 the right sign and 1 almost no shift, but it gave the smaller shift of Si–H in silicon the wrong sign. All are lines of O, C, Si, Ge or As, so no metal's line was checked, and none was measured at a lone defect in a bulk crystal. They are of the same bond at a surface, at an interface or in a film, where its strain, screening and charge differ. Our shift was too large in 13 of the 14 where our defect was charged (mostly O–H), and too small in 15 of the 22 where it was neutral. On 6 shifts between two forms of a guest, mostly in heavily doped or implanted samples, r²SCAN's mean miss was 2.55 eV (89%), with every sign right. Most of that miss is from two shifts in SiO₂ between forms of opposite charge, which it made about 2.5 times too large.", "known_error": "In our tests in r²SCAN, a cell about twice as large moved 35 shifts at 16 charged defects by a mean 0.02 eV (1.5% of their mean size) and at most 0.08, and 12 shifts at 6 neutral ones by a mean 0.04 eV (6%) and at most 0.15, at a deep defect in silicon. A cutoff of 600 eV with harder PAW files for the light elements moved 20 shifts by a mean 0.01 eV (0.7%). Like atoms' core levels in the perfect cells differ by up to 0.04 eV, and mostly by under 0.01, so a shift of under 0.1 eV means little. Searching 61 defects again, with three times the random moves, found a lower state at 7 of their 183 stable charges (4%).", "notes": ["Any electrons in the empty site are counted in its neighbours' Bader charges, and can be shared out unevenly among like atoms, so only their sum is reliable."], "lines": [{"line": "Zr 3d", "atom": "Zr4", "which": "the Zr whose bonds the defect changes most, or one of several such, which is on or near a site of its own, 2.2 Å from the nearest part of the defect", "neighbours_in_r²SCAN": "5 O at 2.04 to 2.22 Å", "Bader_charge_in_r²SCAN_e": 1.9, "against": "the line of Zr in the perfect crystal", "shift_eV": {"r²SCAN": -1.38, "HSE06": -1.49, "PBEsol": -1.22}, "agreement_between_methods": "The three methods agree on the sign. They span 0.27 eV, or 20% of their mean size.", "parts_in_r²SCAN_eV": {"initial_state": -0.6, "screening": -0.78}, "alignment_and_images_included_in_r²SCAN_eV": -0.08, "reference_sites_in_r²SCAN": [{"neighbours": "7 O at 2.05 to 2.27 Å", "Bader_charge_e": 2.66}]}, {"line": "O 1s", "atom": "O8", "which": "of the O at and around the defect, the one with the largest initial-state shift, which is on or near a site of its own, 2.5 Å from the nearest part of the defect", "neighbours_in_r²SCAN": "4 Zr at 2.13 to 2.34 Å", "Bader_charge_in_r²SCAN_e": -1.38, "against": "the line of O on the same kind of site in the perfect crystal", "shift_eV": {"r²SCAN": 0.07, "HSE06": 0.05, "PBEsol": 0.08}, "shift_from_the_mean_line_of_all_its_sites_eV": {"r²SCAN": 0.29, "HSE06": 0.3, "PBEsol": 0.3}, "agreement_between_methods": "The three methods agree that it's within 0.1 eV of zero. They span 0.03 eV.", "parts_in_r²SCAN_eV": {"initial_state": 0.18, "screening": -0.11}, "alignment_and_images_included_in_r²SCAN_eV": -0.08, "reference_sites_in_r²SCAN": [{"is_this_atom's": true, "share": 0.5, "neighbours": "4 Zr at 2.15 to 2.27 Å", "Bader_charge_e": -1.36, "shift_from_the_mean_eV": 0.22}, {"share": 0.5, "neighbours": "3 Zr at 2.05 to 2.16 Å", "Bader_charge_e": -1.3, "shift_from_the_mean_eV": -0.22}]}], "structure_in_r²SCAN": {"shape": "A 4-fold site of O is empty. A 4-fold site of O is empty. The two empty sites are 2.74 Å apart. The empty site of O is of kind 1 of 2, which has 4 Zr at 2.15 to 2.27 Å in the perfect crystal. The empty site of O is of kind 1 of 2, which has 4 Zr at 2.15 to 2.27 Å in the perfect crystal.", "largest_force_eV_per_Å": 0.03, "triplet_above_the_closed_shell_at_this_structure_and_k_point_eV": 1.03, "nearest_and_most_shifted_atoms": {"columns": "atom, x, y and z (Å from the defect's middle), Bader charge (e), and initial-state shift (eV; O 1s and Zr 3d) from its own site in the perfect crystal, or for one of the defect's own atoms from its reference", "rows": ["Zr1 0.891 2.842 1.534 +2.40 -0.22", "Zr2 -0.891 -2.841 -1.535 +2.40 -0.22", "Zr3 -1.351 0.246 1.127 +1.90 -0.60", "Zr4 1.352 -0.246 -1.128 +1.90 -0.60", "Zr5 0.921 -2.387 1.509 +2.43 -0.44", "Zr6 -0.921 2.388 -1.509 +2.43 -0.44", "O7 0.203 -3.811 0.104 -1.38 +0.18", "O8 -0.203 3.812 -0.104 -1.38 +0.18", "O9 2.100 -0.903 0.776 -1.33 +0.08", "O10 -2.100 0.904 -0.776 -1.33 +0.08", "O11 -0.655 -1.284 2.443 -1.38 +0.05", "O12 0.654 1.285 -2.444 -1.38 +0.05", "O13 -0.190 1.273 2.712 -1.37 +0.11", "O14 0.191 -1.273 -2.713 -1.37 +0.11", "O15 -2.597 -1.706 -1.834 -1.31 +0.00", "O16 2.597 1.707 1.834 -1.31 +0.00"]}, "primitive_cell_Å": ["5.1534 0.0000 -0.0098", "0.0000 5.2249 0.0000", "-0.8617 0.0000 5.2606"], "supercell_matrix": [[-1, -2, -1], [1, -2, 1], [-2, 1, 1]], "nearest_image_Å": 12.5}, "run_times": ["r²SCAN relaxation in VASP, with core levels and a triplet's single point (142 atoms): 1,110 s on 16 vCPUs (AMD EPYC).", "r²SCAN relaxation of the perfect cell in VASP, with core levels and Bader charges (144 atoms): 405 s on 16 vCPUs (AMD EPYC).", "r²SCAN single point in VASP, and its Bader charges in critic2, 2 runs (142 to 144 atoms): 312 to 361 s each on 16 vCPUs (AMD EPYC).", "r²SCAN single points without a core hole and with each, in VASP, from a semilocal warm-up, 3 runs (142 to 144 atoms): 577 to 842 s each on 16 vCPUs (AMD EPYC).", "HSE06 single point without a core hole, in VASP, from a semilocal warm-up, 2 runs (142 to 144 atoms): 921 to 1,351 s each on 16 vCPUs (AMD EPYC).", "HSE06 single point with a core hole, in VASP, from a semilocal warm-up, 5 runs (142 to 144 atoms): 1,096 to 1,349 s each on 16 vCPUs (AMD EPYC).", "PBEsol single points without a core hole and with each, in VASP, from a semilocal warm-up, 3 runs (142 to 144 atoms): 239 to 523 s each on 16 vCPUs (AMD EPYC).", "PBEsol single point without a core hole, in VASP, from a semilocal warm-up (144 atoms): 140 s on 16 vCPUs (AMD EPYC)."]}